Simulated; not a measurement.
{"formula": "InTe", "space_group": "R-3m", "property": "self-trapping of a carrier as a small polaron", "of": {"carrier": "electron"}, "method": {"name": "r²SCAN+rVV10 supercell at one k-point, searched from several distortions in PBEsol, with the carrier's self-interaction avoided by taking its energy from an orbital of the distorted, neutral cell and its forces from a run with a twentieth of it, and corrected for the cell's size", "program": "VASP 6.6.1, with our DFT code for the permittivities, and pydefect 0.10.1 for the correction", "known_error": "In 34 cases in oxides and halides, of which only three were free holes, it agreed with measurement on whether a carrier traps itself."}, "notes": ["A starting distortion around a single atom was calculated for In, and for no other element.", "The values leave out spin–orbit coupling.", "The remaining notes are on the crystal's structure and ground state.", "Without spin–orbit coupling, a narrow gap in r²SCAN+rVV10 of a compound of Sb, Te, Hg or Tl can be too wide as well as too narrow."], "structure": {"cell": {"a": 4.317, "c": 26.71}, "sites": [["In", "6c", 0, 0, 0.052], ["Te", "6c", 0, 0, 0.2298]], "relaxed_in": "r²SCAN+rVV10", "starting_structure": "a calculated one from the Alexandria database"}, "values": {"trapping_energy_eV": 0.0}, "ground_state": {"method": "r²SCAN+rVV10", "program": "our DFT code", "energy_above_hull_meV_per_atom": 0, "magnetic_order": "none"}, "notes_on_the_results": {"notes": ["The supercell has 48 atoms, and its images lie 12.7 Å apart. In that cell, at one mean-value k-point, away from Γ, VASP relaxed four starting distortions with PBEsol, and then with r²SCAN+rVV10 the lowest that stayed localised and the likeliest that didn't. In r²SCAN+rVV10, at that k-point, the undistorted cell's lowest empty orbital is 60% on In and 40% on Te, counting only what lies within spheres about the atoms, which would miss much of it if it is s-like.", "No self-trapped electron was found. Held on and around one In (one with 1 In and 3 Te neighbours), it costs 0.50 eV more than a free electron at the conduction-band bottom, and is on the verge of spreading out. So the trapping energy is given as 0. A large polaron, wider than the cell, isn't ruled out."]}, "run_times": {"this_property": ["Our DFT code, r²SCAN single point, 2 runs (4 atoms): 5 s (81 k-points) and 7 s (338 k-points) on 4 vCPUs (AMD EPYC).", "Our DFT code, r²SCAN single point with band energies, 2 runs (4 atoms, 196 k-points): 7 s (bands at 9 k-points) and 9 s (bands at 88 k-points) on 4 vCPUs (AMD EPYC).", "Our DFT code, r²SCAN DFPT Γ-point phonons, permittivity and Born charges with their ground state (4 atoms, 338 k-points, further k-points of its own for the field's response): 43 s on 16 vCPUs (AMD EPYC).", "pydefect, finite-size charge corrections, 3 runs: 2 to 3 s each on 4 vCPUs (AMD EPYC), summing to 8 s."]}}